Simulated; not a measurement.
{"formula": "Zn4SeS3", "space_group": "P-43m", "property": "a dopant's or impurity's charge states, levels and formation energy", "of": {"defect": "Bi on S's site"}, "series": ["Guests on S's site in Zn4SeS3 (P-43m)", "Bi on S's site in different crystals"], "results": {"r²SCAN": {"method": {"name": "r²SCAN supercell at one k-point, searched from several starting structures in PBEsol, corrected for its size, and set against HSE06's band edges, with the energies of the states that are stable or nearly so from a larger supercell of 96 atoms", "program": "VASP 6.6.1 for the supercells and the alignment of the band edges, and our DFT code for the host's permittivities, gap in HSE06 and competing phases, with our own scripts for the search, the relaxations and the size correction", "known_error": "As it's run here, 23 levels of single acceptors were 0.20 eV from measured ones on average, or 48% of their mean depth, and mostly too deep. It gave no value for 1 more, which may be the harder ones. The tests of the method as it's run here weren't blind: the calculation, and our rules for which values count, were refined after results on those cases had been seen, though nothing was fitted to them. With earlier builds and no larger supercell, a blind test missed our pass mark on 15 acceptors, whose depths were 0.20 eV from measured ones on average (75% of the mean depth), and mostly too large. Formation energies were checked only for 8 interstitial 3d metals in Si, and were 0.43 eV (16%) from measured ones on average, and mostly too low.", "formation_energies": "They are VASP's, all lowered by 0.01 eV, which is our DFT code's difference from it on single points at a charge of 0, each with its own elements. That is because VASP's PAW files here are lighter."}, "values": {"host_band_gap_in_HSE06_eV": 3.03, "stable_charges": null, "transition_levels": [{"charges": "+5/+3", "above_valence_band_eV": null, "below_conduction_band_eV": null}, {"charges": "+3/+2", "above_valence_band_eV": null, "below_conduction_band_eV": null}, {"charges": "+2/+1", "above_valence_band_eV": 0.31, "below_conduction_band_eV": 2.72}, {"charges": "+1/0", "above_valence_band_eV": 1.16, "below_conduction_band_eV": 1.87}, {"charges": "0/-1", "above_valence_band_eV": 1.69, "below_conduction_band_eV": 1.34}], "formation_energy_with_fermi_level_at_valence_band_top_eV": {"+5": 0.19, "+4": 0.42, "+3": null, "+2": 0.45, "+1": 0.77, "0": 1.93, "-1": 3.62}, "formation_energy_with_fermi_level_in_mid_gap_eV": 1.93, "growth_for_these_energies": {"favours_the_defect": "most", "chemical_potentials_from_elements_at_0_K_eV": {"Bi": 0.0, "S": -1.97}, "in_equilibrium_with": ["the phases into which the crystal would decompose, in its place", "elemental Bi", "elemental Zn", "solid ZnS from the Materials Project"]}, "unpaired_electrons": {"+5": 0, "+3": 0, "+2": null, "+1": 2, "0": 1, "-1": 0}, "capture_of_a_carrier": {"charge_before": -1, "captures": "hole", "zero_phonon_line_eV": 1.69, "relaxation_energy_eV": 0.35, "mean_phonon_energy_meV": 24, "huang_rhys_factor": 14.6, "classical_barrier_to_nonradiative_capture_eV": 1.3, "emission_peak_if_radiative_eV": 1.34, "emission_width_at_300_K_eV": 0.33}}, "bader_charges": {"method": "Bader's partition of r²SCAN's density in our DFT code, on VASP's structures and spins, in units of e. They are usually much smaller than formal charges.", "by_the_cell's_charge": {"+5": {"guest": 1.26, "atom_that_it_replaces": -0.97, "nearest_neighbours": [{"element": "Se", "count": 1, "mean_charge": -0.65, "in_the_perfect_crystal": -0.84}, {"element": "S", "count": 2, "mean_charge": -0.87, "in_the_perfect_crystal": -0.97}]}, "+2": {"guest": 0.16, "atom_that_it_replaces": -0.97, "nearest_neighbours": [{"element": "Zn", "count": 4, "mean_charge": 0.82, "in_the_perfect_crystal": 0.93}, {"element": "Se", "count": 1, "mean_charge": -0.74, "in_the_perfect_crystal": -0.84}]}, "+1": {"guest": -0.1, "atom_that_it_replaces": -0.97, "nearest_neighbours": [{"element": "Zn", "count": 4, "mean_charge": 0.79, "in_the_perfect_crystal": 0.93}]}, "0": {"guest": -0.35, "atom_that_it_replaces": -0.97, "nearest_neighbours": [{"element": "Zn", "count": 4, "mean_charge": 0.76, "in_the_perfect_crystal": 0.93}]}, "−1": {"guest": -0.58, "atom_that_it_replaces": -0.97, "nearest_neighbours": [{"element": "Zn", "count": 4, "mean_charge": 0.71, "in_the_perfect_crystal": 0.93}]}}}, "second_code": {"method": "Our DFT code repeated the stable states in r²SCAN as single points on VASP's structures and spins, with its own PAW files and its own energies of the elements. It then searched each for a lower electronic state, with the spin free and the atoms held. The structures, the band edges, any change in a larger supercell and any hydrogen-like estimate are taken from the first calculation, so those aren't checked.", "levels_above_valence_band": {"(+2/+1)": {"VASP_eV": 0.31, "dft_eV": 0.32, "difference_as_percent_of_the_gap": 0.1}, "(+1/0)": {"VASP_eV": 1.16, "dft_eV": 1.15, "difference_as_percent_of_the_gap": -0.3}, "(0/−1)": {"VASP_eV": 1.69, "dft_eV": 1.67, "difference_as_percent_of_the_gap": -0.5}}, "formation_energy_from_the_elements_in_mid_gap": {"VASP_eV": 3.9, "dft_eV": 3.89, "difference_as_percent": -0.3}, "search_by_charge": {"+5": "It found no state more than 0.05 eV lower.", "+2": "It found no state more than 0.05 eV lower.", "+1": "It found no state more than 0.05 eV lower.", "0": "It found no state more than 0.05 eV lower.", "−1": "It found no state more than 0.05 eV lower."}}, "g0w0": {"method": "Our DFT code ran G₀W₀ from r²SCAN, without spin–orbit coupling, on the host's own cell, with a k-mesh of 3×3×3, and on the defect's closed shells, with the supercell's 48 sites and one k-point. A closed shell's quasiparticle gives the level with the atoms held, and our own code corrects that for the cell's size, taking its charge as a point. VASP's energy of the relaxation that follows is added where an electron leaves, and subtracted where one arrives. A level that takes several electrons at once is the mean of its steps. These levels weren't converged in the cell's size or checked against measurements, and a d or f level can depend strongly on the functional from which G₀W₀ starts.", "host's_gap_eV": 3.4, "levels": {"(0/−1)": {"r²SCAN's_level_as_percent_of_HSE06's_gap": 56, "G₀W₀'s_level_above_its_valence_band_eV": 1.86, "as_percent_of_its_gap": 55, "steps": [{"from_charge": -1, "to_charge": 0, "G₀W₀'s_level_with_the_atoms_held_eV": 1.52, "r²SCAN's_relaxation_energy_eV": 0.35}]}}}}, "HSE06": {"method": {"name": "HSE06 supercell at one k-point, with the atoms relaxed from where r²SCAN left them after a search in PBEsol, and corrected for its size, with r²SCAN's changes of energy in a larger supercell of 96 atoms", "program": "Our DFT code, after the semilocal runs in VASP 6.6.1, with our own scripts for the search, the relaxations and the size correction", "known_error": "As it's run here, 22 levels of single acceptors were 0.12 eV from measured ones on average, or 29% of their mean depth. It gave no value for 2 more, which may be the harder ones. The tests of the method as it's run here weren't blind: the calculation, and our rules for which values count, were refined after results on those cases had been seen, though nothing was fitted to them."}, "values": {"host_band_gap_eV": 3.03, "stable_charges": null, "transition_levels": [{"charges": "+5/+2", "above_valence_band_eV": null, "below_conduction_band_eV": null}, {"charges": "+2/+1", "above_valence_band_eV": 0.4, "below_conduction_band_eV": 2.63}, {"charges": "+1/0", "above_valence_band_eV": 1.11, "below_conduction_band_eV": 1.92}, {"charges": "0/-1", "above_valence_band_eV": 1.63, "below_conduction_band_eV": 1.4}]}}, "DD-RSH-CAM": {"method": {"name": "DD-RSH-CAM supercell at one k-point, with the atoms relaxed from where r²SCAN left them after a search in PBEsol, and corrected for its size, with r²SCAN's changes of energy in a larger supercell of 96 atoms", "program": "Our DFT code, after the semilocal runs in VASP 6.6.1, with our own scripts for the search, the relaxations and the size correction", "known_error": "As it's run here, 20 levels of single acceptors were 0.53 eV from measured ones on average, or 122% of their mean depth, and mostly too deep. We count that as a miss. It gave no value for 4 more, which may be the harder ones. The tests of the method as it's run here weren't blind: the calculation, and our rules for which values count, were refined after results on those cases had been seen, though nothing was fitted to them."}, "values": {"host_band_gap_eV": 3.71, "stable_charges": null, "transition_levels": [{"charges": "+5/+2", "above_valence_band_eV": null, "below_conduction_band_eV": null}, {"charges": "+2/+1", "above_valence_band_eV": 0.79, "below_conduction_band_eV": 2.92}, {"charges": "+1/0", "above_valence_band_eV": 1.52, "below_conduction_band_eV": 2.19}, {"charges": "0/-1", "above_valence_band_eV": 2.04, "below_conduction_band_eV": 1.66}], "capture_of_a_carrier": {"charge_before": -1, "captures": "hole", "zero_phonon_line_eV": 2.04, "relaxation_energy_eV": 0.45, "mean_phonon_energy_meV": 25, "huang_rhys_factor": 18.3, "classical_barrier_to_nonradiative_capture_eV": 1.4, "emission_peak_if_radiative_eV": 1.59, "emission_width_at_300_K_eV": 0.37}}}}, "formation_energy_from_the_elements_in_mid_gap": {"about": "The guest comes from its element at 0 K, and any atom that it replaces returns to its own, so no compound limits their chemical potentials. The Fermi level is in the middle of HSE06's gap, and each method has its own lowest charge there. The elements have r²SCAN's structures and magnetic orders in each method, but for weak moments and moves worth under 0.05 eV, and any change that r²SCAN found in a larger supercell is added in each. Unless it's noted otherwise, the r²SCAN and rev-vdW-DF2 values are VASP's, shifted by our DFT code's difference from it on single points in r²SCAN. The HSE06 value comes from the same code and supercells as its levels, with no dispersion forces. The rev-vdW-DF2 value comes from single points in VASP on r²SCAN's structures and spins, at each charge within 0.5 eV of the lowest in r²SCAN. HSE06's and rev-vdW-DF2's formation energies haven't been checked against measurements.", "r²SCAN": {"program": "VASP, shifted towards our DFT code", "charge": 0, "energy_eV": 3.89}, "HSE06": {"no_value": "It isn't settled in this method."}, "rev-vdW-DF2": {"program": "VASP, shifted towards our DFT code", "charge": 0, "energy_eV": 3.78}, "agreement": {"on_the_sign": "they agree", "spread_eV": 0.11, "spread_as_percent_of_the_mean_size": 3}}, "explaining_quantities": {"about": "These are for the first supercell, and the charges that came out stable, except those whose energy is only an estimate. Each functional relaxes from the last one's structure, and stops once it's predicted to gain under 8 meV more (16 in r²SCAN, after its first step), so distances may be a few hundredths of an Å off its own minimum, or still the last one's. One k-point can split bonds that should be equal, by as much as 6% for a soft centre in a narrow gap, and so a splitting of that size doesn't show a real distortion. A guest's move off its site may be false too. Orbitals are Kohn–Sham ones at the supercell's one k-point, which misses the band edges, and count from that functional's own valence-band top with no correction for the cell's charge, so they aren't transition levels. The nearest atoms needn't all be bonded.", "host_band_edges_on_r²SCAN's_structure_with_the_mean_potentials_aligned": {"r²SCAN": {"valence_band_top_eV": 0.0, "conduction_band_bottom_eV": 2.4}, "HSE06": {"valence_band_top_eV": -0.42, "conduction_band_bottom_eV": 2.62}}, "host_static_permittivity_in_r²SCAN_principal_values": [8.8, 8.8, 8.8], "r²SCAN": {"moments_and_shares": "within VASP's atomic spheres", "nearest_atoms_of_the_replaced_atom_Å": {"Zn": [2.34, 2.34, 2.34, 2.34]}, "by_charge": {"+5": {"is_settled": false, "nearest_atoms_Å": {"Se": [2.63], "S": [2.63, 2.64], "Zn": [3.28]}, "guest_off_its_site_Å": 1.77, "largest_move_of_a_host_atom_Å": 2.82, "the_cell's_moment_μB": 0, "highest_filled_orbital": {"eV": -0.52, "percent_on_the_guest": 0}, "lowest_empty_orbital": {"eV": 1.99, "percent_on_the_guest": 52}}, "+2": {"is_settled": false, "no_atom_moved_in_this_functional": true, "nearest_atoms_Å": {"Zn": [2.73, 2.76, 2.82, 2.95], "Se": [2.93]}, "guest_off_its_site_Å": 0.31, "largest_move_of_a_host_atom_Å": 0.72, "the_cell's_moment_μB": 1, "moment_on_the_guest_μB": 0.44, "highest_filled_orbital": {"eV": 0.21, "percent_on_the_guest": 45}, "lowest_empty_orbital": {"eV": 1.0, "percent_on_the_guest": 51}}, "+1": {"is_settled": false, "no_atom_moved_in_this_functional": true, "nearest_atoms_Å": {"Zn": [2.69, 2.7, 2.72, 2.73]}, "guest_off_its_site_Å": 0.01, "largest_move_of_a_host_atom_Å": 0.41, "the_cell's_moment_μB": 2, "moment_on_the_guest_μB": 0.85, "highest_filled_orbital": {"eV": 0.19, "percent_on_the_guest": 45}, "lowest_empty_orbital": {"eV": 1.05, "percent_on_the_guest": 50}}, "0": {"is_settled": false, "no_atom_moved_in_this_functional": true, "nearest_atoms_Å": {"Zn": [2.6, 2.6, 2.63, 2.63]}, "guest_off_its_site_Å": 0.02, "largest_move_of_a_host_atom_Å": 0.31, "the_cell's_moment_μB": 1, "moment_on_the_guest_μB": 0.42, "highest_filled_orbital": {"eV": 0.74, "percent_on_the_guest": 46}, "lowest_empty_orbital": {"eV": 1.23, "percent_on_the_guest": 50}}, "-1": {"is_settled": false, "no_atom_moved_in_this_functional": true, "nearest_atoms_Å": {"Zn": [2.55, 2.55, 2.55, 2.55]}, "guest_off_its_site_Å": 0.01, "largest_move_of_a_host_atom_Å": 0.21, "the_cell's_moment_μB": 0, "highest_filled_orbital": {"eV": 1.01, "percent_on_the_guest": 46}, "lowest_empty_orbital": {"eV": 3.85, "percent_on_the_guest": 1}}}}, "HSE06": {"moments_and_shares": "Hirshfeld's and Voronoi's, in our DFT code", "nearest_atoms_of_the_replaced_atom_Å": {"Zn": [2.34, 2.34, 2.34, 2.34]}, "by_charge": {"+5": {"is_settled": false, "nearest_atoms_Å": {"S": [2.6, 2.61], "Se": [2.64], "Zn": [3.25]}, "guest_off_its_site_Å": 1.79, "largest_move_of_a_host_atom_Å": 2.82, "the_cell's_moment_μB": 0, "highest_filled_orbital": {"eV": -0.54, "percent_on_the_guest": 0}, "lowest_empty_orbital": {"eV": 2.69, "percent_on_the_guest": 37}}, "+2": {"is_settled": false, "nearest_atoms_Å": {"Zn": [2.77, 2.79, 2.82, 3.0], "Se": [2.83]}, "guest_off_its_site_Å": 0.36, "largest_move_of_a_host_atom_Å": 0.76, "the_cell's_moment_μB": 1, "moment_on_the_guest_μB": 0.51, "highest_filled_orbital": {"eV": 0.41, "percent_on_the_guest": 39}, "lowest_empty_orbital": {"eV": 1.66, "percent_on_the_guest": 43}}, "+1": {"is_settled": false, "nearest_atoms_Å": {"Zn": [2.73, 2.73, 2.76, 2.76]}, "guest_off_its_site_Å": 0.01, "largest_move_of_a_host_atom_Å": 0.44, "the_cell's_moment_μB": 2, "moment_on_the_guest_μB": 0.99, "highest_filled_orbital": {"eV": 0.39, "percent_on_the_guest": 38}, "lowest_empty_orbital": {"eV": 1.73, "percent_on_the_guest": 42}}, "0": {"is_settled": false, "nearest_atoms_Å": {"Zn": [2.6, 2.6, 2.65, 2.65]}, "guest_off_its_site_Å": 0.03, "largest_move_of_a_host_atom_Å": 0.32, "the_cell's_moment_μB": 1, "moment_on_the_guest_μB": 0.47, "highest_filled_orbital": {"eV": 0.89, "percent_on_the_guest": 36}, "lowest_empty_orbital": {"eV": 1.86, "percent_on_the_guest": 39}}, "-1": {"is_settled": false, "nearest_atoms_Å": {"Zn": [2.53, 2.54, 2.54, 2.54]}, "guest_off_its_site_Å": 0.01, "largest_move_of_a_host_atom_Å": 0.2, "the_cell's_moment_μB": 0, "highest_filled_orbital": {"eV": 1.08, "percent_on_the_guest": 34}, "lowest_empty_orbital": {"eV": 4.51, "percent_on_the_guest": 1}}}}, "DD-RSH-CAM": {"moments_and_shares": "Hirshfeld's and Voronoi's, in our DFT code", "nearest_atoms_of_the_replaced_atom_Å": {"Zn": [2.34, 2.34, 2.34, 2.34]}, "by_charge": {"+5": {"is_settled": false, "nearest_atoms_Å": {"S": [2.58, 2.59], "Se": [2.63], "Zn": [3.24]}, "guest_off_its_site_Å": 1.79, "largest_move_of_a_host_atom_Å": 2.81, "the_cell's_moment_μB": 0, "highest_filled_orbital": {"eV": -0.52, "percent_on_the_guest": 0}, "lowest_empty_orbital": {"eV": 3.3, "percent_on_the_guest": 36}}, "+2": {"is_settled": false, "nearest_atoms_Å": {"Zn": [2.79, 2.81, 2.85, 2.99], "Se": [2.86]}, "guest_off_its_site_Å": 0.36, "largest_move_of_a_host_atom_Å": 0.8, "the_cell's_moment_μB": 1, "moment_on_the_guest_μB": 0.53, "highest_filled_orbital": {"eV": 0.54, "percent_on_the_guest": 41}, "lowest_empty_orbital": {"eV": 2.27, "percent_on_the_guest": 44}}, "+1": {"is_settled": false, "nearest_atoms_Å": {"Zn": [2.75, 2.75, 2.77, 2.78]}, "guest_off_its_site_Å": 0.01, "largest_move_of_a_host_atom_Å": 0.46, "the_cell's_moment_μB": 2, "moment_on_the_guest_μB": 1.03, "highest_filled_orbital": {"eV": 0.56, "percent_on_the_guest": 40}, "lowest_empty_orbital": {"eV": 2.37, "percent_on_the_guest": 43}}, "0": {"is_settled": false, "nearest_atoms_Å": {"Zn": [2.62, 2.62, 2.67, 2.67]}, "guest_off_its_site_Å": 0.04, "largest_move_of_a_host_atom_Å": 0.34, "the_cell's_moment_μB": 1, "moment_on_the_guest_μB": 0.5, "highest_filled_orbital": {"eV": 1.09, "percent_on_the_guest": 38}, "lowest_empty_orbital": {"eV": 2.51, "percent_on_the_guest": 41}}, "-1": {"is_settled": false, "nearest_atoms_Å": {"Zn": [2.55, 2.55, 2.55, 2.55]}, "guest_off_its_site_Å": 0.01, "largest_move_of_a_host_atom_Å": 0.22, "the_cell's_moment_μB": 0, "highest_filled_orbital": {"eV": 1.28, "percent_on_the_guest": 37}, "lowest_empty_orbital": {"eV": 5.15, "percent_on_the_guest": 1}}}}}, "structure": {"host": {"relaxed_in": "r²SCAN", "relaxed_by": "our DFT code", "cell": {"a": 5.459}, "sites": [["Zn", "4e", 0.2564, 0.2564, 0.2564], ["Se", "1a", 0, 0, 0], ["S", "3c", 0, 0.5, 0.5]], "starting_structure": "an ordered model of a disordered alloy, made by putting other elements into a structure from the Materials Project or the Crystallography Open Database and relaxing it with the learned potential PET-OMat"}, "defect_in_r²SCAN": {"supercell_vectors_Å": [[-5.459, -5.459, 5.459], [-5.459, 5.459, 5.459], [-5.459, 0.0, -10.918]], "the_16_nearest_atoms_from_the_guest_by_charge_Å": {"+5, not settled": [["Se", -1.0, 1.7, 1.74], ["S", 1.78, -1.04, 1.63], ["S", 1.81, 1.61, -1.04], ["Zn", 3.25, 0.3, 0.35], ["Zn", -2.4, 3.08, 0.22], ["Zn", -2.38, 0.18, 3.13], ["Zn", -2.82, 0.59, -2.69], ["Zn", 0.77, -2.75, -2.73], ["Zn", -2.81, -2.75, 0.62], ["Zn", 0.3, 3.21, -2.44], ["Zn", 3.17, -2.59, 0.23], ["Se", -0.93, 1.58, -3.68], ["Zn", 0.37, -2.5, 3.24], ["Zn", 3.22, 0.21, -2.56], ["Se", -0.91, -3.7, 1.62], ["S", -3.74, -1.02, 1.69]], "+2, not settled": [["Zn", -1.68, -1.7, 1.33], ["Zn", -1.74, 1.32, -1.69], ["Zn", 2.2, 1.26, 1.24], ["Se", 0.05, 2.08, 2.06], ["Zn", 1.84, -1.62, -1.63], ["Se", 0.16, -2.85, 2.41], ["Se", 0.04, 2.45, -2.87], ["S", -2.84, -0.21, 2.6], ["S", -2.84, 2.6, -0.17], ["Se", 0.05, -2.8, -2.77], ["S", 3.04, -0.3, 2.59], ["S", 3.03, 2.62, -0.34], ["S", -2.75, -0.25, -2.97], ["S", -2.76, -2.99, -0.18], ["Zn", -1.28, 0.99, 3.83], ["Zn", -1.31, 3.87, 1.02]], "+1, not settled": [["Zn", 1.71, -1.47, -1.47], ["Zn", -1.71, -1.47, 1.47], ["Zn", -1.75, 1.48, -1.46], ["Zn", 1.74, 1.49, 1.48], ["Se", -0.03, -2.69, -2.67], ["Se", 0.02, -2.69, 2.68], ["Se", -0.03, 2.7, -2.68], ["Se", 0.03, 2.7, 2.69], ["S", 2.83, 0.02, -2.78], ["S", -2.84, -0.03, -2.78], ["S", 2.83, -0.03, 2.79], ["S", -2.84, 0.02, 2.79], ["S", 2.83, 2.8, -0.04], ["S", -2.84, 2.8, 0.05], ["S", 2.85, -2.8, 0.01], ["S", -2.85, -2.8, 0.0]], "0, not settled": [["Zn", 1.58, -1.41, -1.51], ["Zn", 1.59, 1.39, 1.53], ["Zn", -1.66, 1.38, -1.51], ["Zn", -1.64, -1.41, 1.5], ["Se", -0.03, 2.72, -2.73], ["Se", -0.01, -2.74, 2.73], ["S", 2.76, 2.74, 0.02], ["Se", 0.01, 2.75, 2.76], ["Se", -0.02, -2.77, -2.76], ["S", 2.76, -2.77, -0.01], ["S", -2.79, 2.75, -0.01], ["S", -2.8, -2.77, 0.01], ["S", 2.83, 0.01, -2.81], ["S", 2.82, -0.04, 2.84], ["S", -2.86, 0.01, 2.81], ["S", -2.86, -0.04, -2.84]], "-1, not settled": [["Zn", 1.51, -1.46, -1.43], ["Zn", -1.52, -1.47, 1.43], ["Zn", 1.52, 1.45, 1.45], ["Zn", -1.52, 1.45, -1.45], ["S", 2.78, -0.01, -2.77], ["S", -2.78, -0.01, 2.77], ["S", 2.79, 2.8, 0.02], ["Se", 0.01, 2.8, 2.79], ["Se", -0.01, 2.8, -2.79], ["S", -2.79, 2.8, -0.02], ["S", 2.79, 0.01, 2.81], ["S", -2.79, 0.0, -2.8], ["Se", 0.0, -2.81, -2.8], ["S", 2.8, -2.81, 0.0], ["Se", -0.01, -2.81, 2.8], ["S", -2.8, -2.81, 0.0]]}}}, "notes": {"on all the methods": ["Charges from +5 to −1 were calculated, in a supercell of 48 atoms whose images lie 9.5 Å apart. There, at one mean-value k-point, away from Γ, VASP relaxed 101 defect structures with PBEsol, and then, with r²SCAN, the best at each charge that the defect held. A relaxation stops, often at its first step in the second functional, once it is predicted to gain under 4 meV more in the first or 8 meV in the second (16 after its first step), and that gain is counted. One that runs out of steps may have up to 50 meV left. The size correction (after Kumagai and Oba) uses a static permittivity of 8.8. Of the structures in PBEsol, 60 began from random distortions, at charges of +5, +4, +3, +2, +1, 0 and −1. Where PBEsol left other forms near the best there, the lowest few were relaxed in r²SCAN too. Last, eleven in PBEsol began from the best structure of a nearby charge. That stage, with its finds carried to nearby charges, lowered the first supercell's own state by 0.60 eV at +5 and 0.21 eV at +4. Since the first supercell's size can decide between close structures, three more of them, at charges of +5, +3 and +2, were relaxed in r²SCAN in a larger one too. No clearly lower state came of that.", "No charge more positive than +5 was calculated, though it may reach one, so a level may be missing, and the formation energy too high.", "Only the nearest neighbours are listed, so longer bonds may be left out.", "Every value leaves out spin–orbit coupling, which in r²SCAN narrows the host's gap by 0.05 eV (2%).", "The host was relaxed with its symmetry kept. On a coarser k-mesh that both codes took, VASP's gap with the supercell's PAW files differs from our DFT code's in HSE06 by −0.020 eV (−0.7%), and in DD-RSH-CAM by −0.018 eV (−0.5%).", "DD-RSH-CAM's share of exact exchange comes from the electronic permittivity in r²SCAN, and wasn't made self-consistent. Fitted to the screening in the random-phase approximation on r²SCAN's bands, its inverse range is 1.28 Å⁻¹.", "The search can still miss a lower structure. In 91 settled defects of a random sample, twelve further random starting structures at each charge that they held lowered the least energy at some Fermi level by over 0.1 eV in 11, in r²SCAN's first supercell. The median of those falls was 0.4 eV (17% of the gap), and the largest 1.9 eV. Counting unstable charges too, 27 of 424 states fell by over 0.1 eV. This record's values include no such further random structures.", "At a charge of +4, the stage with random starts replaced the search's earlier state, for a gain of under 0.5 eV. That earlier state didn't go on to any larger supercell or hybrid, where it could be the lower. ", "To scale any error here, 0.1 eV is 3.3% of this crystal's gap in HSE06. The tests and other runs of ours that the methods' notes cite mostly used earlier builds of the programs."], "on r²SCAN": ["Aligned by the mean electrostatic potential, HSE06's valence-band top lies 0.42 eV below r²SCAN's, and its conduction-band bottom 0.22 eV above r²SCAN's, whose gap is 2.40 eV with the supercell's settings. Unless it is said below, a deep level stays put while those edges move, so its depth changes by that edge's shift.", "With r²SCAN, VASP also relaxed the states that are stable or nearly so in a larger supercell, of 96 atoms whose images lie 13.4 Å apart, and corrected them likewise. That changed their energies by +0.46 eV at +5, +0.34 eV at +4, +0.27 eV at +3, +0.07 eV at +2, −0.01 eV at +1, +0.01 eV at 0 and +0.01 eV at −1. The results include those changes, while the structures and the relaxation that follows a capture are the first cell's. Any other charge takes the change of the nearest one that was repeated. Counting from the valence-band top, the first cell alone gave (+5/+2) at 0.22 eV; (+2/+1) at 0.40 eV; (+1/0) at 1.14 eV; (0/−1) at 1.69 eV. Not all of that is settled. A still larger cell might move (+5/+2) by up to as much again, either way.", "At a charge of −1, it has 4 Zn at 2.55 Å, where S had 4 Zn at 2.34 Å. At a charge of 0, with one unpaired electron and 56% of the atoms' spin on one Bi, it has 4 Zn at 2.60 to 2.63 Å, where S had 4 Zn at 2.34 Å. At a charge of +1, with two unpaired electrons and 57% of the atoms' spin on one Bi, it has 4 Zn at 2.69 to 2.73 Å, where S had 4 Zn at 2.34 Å. At a charge of +2, with one unpaired electron and 58% of the atoms' spin on one Bi, it has 4 Zn at 2.73 to 2.95 Å and 1 Se at 2.93 Å, where S had 4 Zn at 2.34 Å, and lies 0.3 Å off the site, and one Zn atom has moved 0.7 Å away from the defect's site. At a charge of +5, it has 1 Se at 2.63 Å and 2 S at 2.63 Å, where S had 4 Zn at 2.34 Å (of which 4 Zn are now 3.28 to 3.98 Å away), and lies 1.8 Å off the site, and one Zn atom has moved 2.8 Å away from the defect's site.", "These energies put the crystal 8 meV per atom above its competing phases of other formulas, which is within the functional's error, so it is taken as level with them, which narrows the chemical potentials' range or fixes them.", "At a charge of −1 the defect can capture a hole from the valence-band top, which frees 1.69 eV. The atoms then move, by 3.2 amu^½ Å in mass-weighted distance, and give 0.35 eV to phonons, so the emission peaks at 1.34 eV. Of that relaxation, 0.11 eV is the correction for the cell's size, mostly for the ions' polarisation beyond it. The motion and its forces are only those within the cell. By the forces that set off that motion, the phonons' mean energy is 24 meV, and so the Huang–Rhys factor is 15. That makes the band 0.21 eV wide at half its height in the cold, and 0.33 eV at 300 K. The two states' parabolas cross 1.3 eV up, which is the classical barrier to capture without light. Any error in HSE06's gap passes into these energies. Stiff modes rule the phonons' mean energy, so the Huang–Rhys factor is a lower bound. In our tests of an earlier version of this method in GaN, emission peaks were 0.15 to 0.9 eV too low, or 4 to 26% of its gap.", "The spin isn't settled, since in the first supercell, with three unpaired electrons the charge of +2 lies only about 0.06 eV higher than with one. Spin–orbit coupling is left out, and could move a level in the 6p shell of Bi by half an eV or more, though hardly one in its 6s shell. At a charge of +5 the correction for the cell's size is 4.3 eV. It takes the charge as a point, and hasn't been tested here at so high a charge, so what rests on that state is less sure than usual.", "The closed shell at a charge of +3 came out unstable beside a stable open one, from whose structure it may not have been started. So a lower form or spin of it may have been missed, and its energy and levels aren't settled.", "These numbers aren't settled, and are only for information. The charges that came out stable are +5, +2, +1, 0 and −1. With the Fermi level at the valence-band top, the formation energy came out at 0.55 eV at a charge of +3. Counted from the valence-band top, the runs put the level (+5/+2) at 0.09 eV.", "The size correction reaches 4.3 eV in the first supercell, so the energy at a charge of +5, +4 and +3 is less sure. The level (+2/+1) lies inside r²SCAN's own valence band, and would leave the gap if it moved with that edge to HSE06's. Its structure at a charge of +3 isn't described here, and may differ by bonds that are broken or made. HSE06 often makes so wide a gap too narrow, by a few tenths of an eV or, in the widest, by over 2 eV, so levels may lie further from one edge or both than is given, and one just inside the true gap may be missed. The edges' error also passes into the formation energies of charged states, and of those with a shallow or localised carrier.", "The chemical potentials rest on energies at 0 K in r²SCAN, by our DFT code, of the elements, the host and any competing phases, each relaxed within its symmetry and searched for lower magnetic states in small cells. Those phases were picked from lists of known and predicted crystals by earlier calculations and learned potentials' estimates, so one may have been missed. Unmeasured cells that seem to be only the host with a little of the guest weren't counted."], "on HSE06": ["Our DFT code then relaxed the perfect cell and nine of the defect's structures in HSE06, on the same lattice. The perfect cell's atoms hardly moved. The valence-band top and the gap of 3.03 eV are HSE06's by our DFT code for the crystal's own cell, whose atoms were relaxed likewise, but on a k-mesh and with its symmetry kept. That hardly changed the gap.", "The study in r²SCAN has these doubts. The closed shell at a charge of +3 came out unstable beside a stable open one, from whose structure it may not have been started. So a lower form or spin of it may have been missed, and its energy and levels aren't settled. The hybrid started only from its structures, so a level beside a charge of +3 isn't settled here either.", "At each structure's end our DFT code searched for a lower electronic state, with the net spin free. The atoms were held in that search, so it can miss a state that is lower only once they have moved. For the states that count it found none more than 0.03 eV lower.", "With r²SCAN, VASP also relaxed the states that are stable or nearly so in a larger supercell, of 96 atoms whose images lie 13.4 Å apart, and corrected them likewise. That changed their energies by +0.46 eV at +5, +0.34 eV at +4, +0.27 eV at +3, +0.07 eV at +2, −0.01 eV at +1, +0.01 eV at 0 and +0.01 eV at −1. HSE06 wasn't run in that cell, and its energies at those charges are given the same changes. A still larger cell might move a level by up to as much again, either way. Any other charge takes the change of the nearest one that was repeated.", "As the Fermi level rises through the gap, the defect's charge seems to go from +5 to +2, then +1, then 0, then −1. (+5/+2) isn't settled, and came out 0.16 eV above the valence-band top and 2.87 eV below the conduction-band bottom.", "Counting from the valence-band top, the study from r²SCAN's energies, in the same gap, has (+5/+2) at 0.09 eV; (+2/+1) at 0.31 eV; (+1/0) at 1.16 eV; (0/−1) at 1.69 eV. Not all of that study's levels are settled.", "At a charge of −1, it has 4 Zn at 2.54 Å, where S had 4 Zn at 2.34 Å. At a charge of 0, with one unpaired electron and 47% of the atoms' spin on one Bi, it has 4 Zn at 2.60 to 2.65 Å, where S had 4 Zn at 2.34 Å. At a charge of +1, with two unpaired electrons and 50% of the atoms' spin on one Bi, it has 4 Zn at 2.73 to 2.76 Å, where S had 4 Zn at 2.34 Å. At a charge of +2, with one unpaired electron and 51% of the atoms' spin on one Bi, it has 4 Zn at 2.77 to 3.00 Å and 1 Se at 2.83 Å, where S had 4 Zn at 2.34 Å, and lies 0.4 Å off the site, and one Zn atom has moved 0.8 Å away from the defect's site. At a charge of +5, it has 2 S at 2.61 Å and 1 Se at 2.64 Å, where S had 4 Zn at 2.34 Å (of which 4 Zn are now 3.25 to 3.99 Å away), and lies 1.8 Å off the site, and one Zn atom has moved 2.8 Å away from the defect's site.", "At a charge of +3 it can rearrange, but the best such structure that was found misses being stable by 0.13 eV where it comes nearest: it has 2 Se at 2.82 to 2.96 Å and 4 Zn at 2.85 to 3.08 Å, where S had 4 Zn at 2.34 Å, and lies 0.4 Å off the site, and 2 Zn atoms have moved 0.9 Å away from the defect's site.", "The defect's own relaxation in HSE06 gained 0.02 eV at +5, 0.02 eV at +4, 0.06 eV at +3, 0.02 eV at +2, 0.01 eV at +1, 0.00 eV at 0 and 0.00 eV at −1.", "Of that relaxation, 0.12 eV is the correction for the cell's size, mostly for the ions' polarisation beyond it. The motion and its forces are only those within the cell. By the forces that set off that motion, the phonons' mean energy is 25 meV, and so the Huang–Rhys factor is 18. That makes the band 0.24 eV wide at half its height in the cold, and 0.37 eV at 300 K. The two states' parabolas cross 0.82 eV up, which is the classical barrier to capture without light. Any error in HSE06's gap passes into these energies. Stiff modes rule the phonons' mean energy, so the Huang–Rhys factor is a lower bound. This hybrid's light, as it's calculated here, wasn't checked against measurement.", "Spin–orbit coupling is left out, and could move a level in the 6p shell of Bi by half an eV or more, though hardly one in its 6s shell. That near the valence-band top, and at so high a charge, (+5/+2) may not lie in the gap at all, given the error of the correction for the cell's size. At a charge of +5 the correction for the cell's size is 4.0 eV. It takes the charge as a point, and hasn't been tested here at so high a charge, so what rests on that state is less sure than usual.", "HSE06 often makes so wide a gap too narrow, by a few tenths of an eV or, in the widest, by over 2 eV, so levels may lie further from one edge or both than is given, and one just inside the true gap may be missed."], "on DD-RSH-CAM": ["Our DFT code then relaxed the perfect cell and nine of the defect's structures in DD-RSH-CAM, on the same lattice. The perfect cell's atoms hardly moved. The valence-band top and the gap of 3.71 eV are DD-RSH-CAM's by our DFT code for the crystal's own cell, whose atoms were relaxed likewise, but on a k-mesh and with its symmetry kept. That widened the gap by 0.01 eV. DD-RSH-CAM's share of exact exchange falls from 100% at short range to 18% at long range, which is the inverse of the crystal's electronic permittivity, and is half way between at 0.4 Å.", "The study in r²SCAN has these doubts. The closed shell at a charge of +3 came out unstable beside a stable open one, from whose structure it may not have been started. So a lower form or spin of it may have been missed, and its energy and levels aren't settled. The hybrid started only from its structures, so a level beside a charge of +3 isn't settled here either.", "At each structure's end our DFT code searched for a lower electronic state, with the net spin free. The atoms were held in that search, so it can miss a state that is lower only once they have moved. For the states that count it found none more than 0.03 eV lower.", "With r²SCAN, VASP also relaxed the states that are stable or nearly so in a larger supercell, of 96 atoms whose images lie 13.4 Å apart, and corrected them likewise. That changed their energies by +0.46 eV at +5, +0.34 eV at +4, +0.27 eV at +3, +0.07 eV at +2, −0.01 eV at +1, +0.01 eV at 0 and +0.01 eV at −1. DD-RSH-CAM wasn't run in that cell, and its energies at those charges are given the same changes. A still larger cell might move a level by up to as much again, either way. Any other charge takes the change of the nearest one that was repeated.", "As the Fermi level rises through the gap, the defect's charge seems to go from +5 to +2, then +1, then 0, then −1. (+5/+2) isn't settled, and came out 0.56 eV above the valence-band top and 3.15 eV below the conduction-band bottom. It takes more than one electron at once (negative U), and there the charge +4 lies 0.07 eV higher and +3 lies 0.11 eV higher. (+2/+1) lies 0.79 eV above the valence-band top and 2.92 eV below the conduction-band bottom. (+1/0) lies 1.52 eV above the valence-band top and 2.19 eV below the conduction-band bottom. (0/−1) lies 2.04 eV above the valence-band top and 1.66 eV below the conduction-band bottom.", "Counting from the valence-band top, the study from r²SCAN's energies, in HSE06's gap of 3.0 eV, has (+5/+2) at 0.09 eV; (+2/+1) at 0.31 eV; (+1/0) at 1.16 eV; (0/−1) at 1.69 eV. That puts (+5/+2) 2.95 eV, (+2/+1) 2.72 eV, (+1/0) 1.87 eV and (0/−1) 1.34 eV below HSE06's conduction-band bottom. Not all of that study's levels are settled.", "At a charge of −1, it has 4 Zn at 2.55 Å, where S had 4 Zn at 2.34 Å. At a charge of 0, with one unpaired electron and 50% of the atoms' spin on one Bi, it has 4 Zn at 2.62 to 2.67 Å, where S had 4 Zn at 2.34 Å. At a charge of +1, with two unpaired electrons and 52% of the atoms' spin on one Bi, it has 4 Zn at 2.75 to 2.78 Å, where S had 4 Zn at 2.34 Å. At a charge of +2, with one unpaired electron and 53% of the atoms' spin on one Bi, it has 4 Zn at 2.79 to 2.99 Å and 1 Se at 2.86 Å, where S had 4 Zn at 2.34 Å, and lies 0.4 Å off the site, and one Zn atom has moved 0.8 Å away from the defect's site. At a charge of +5, it has 2 S at 2.59 Å and 1 Se at 2.63 Å, where S had 4 Zn at 2.34 Å (of which 4 Zn are now 3.24 to 3.98 Å away), and lies 1.8 Å off the site, and one Zn atom has moved 2.8 Å away from the defect's site.", "At a charge of +3 it can rearrange, but the best such structure that was found misses being stable by 0.11 eV where it comes nearest: it has 2 Se at 2.82 to 2.97 Å and 4 Zn at 2.89 to 3.05 Å, where S had 4 Zn at 2.34 Å, and lies 0.4 Å off the site, and 2 Zn atoms have moved 0.9 Å away from the defect's site.", "The defect's own relaxation in DD-RSH-CAM gained 0.04 eV at +5, 0.04 eV at +4, 0.12 eV at +3, 0.05 eV at +2, 0.02 eV at +1, 0.01 eV at 0 and 0.01 eV at −1.", "At a charge of −1 the defect can capture a hole from the valence-band top, which frees 2.04 eV. The atoms then move, by 3.9 amu^½ Å in mass-weighted distance, and give 0.45 eV to phonons, so the emission peaks at 1.59 eV. Of that relaxation, 0.12 eV is the correction for the cell's size, mostly for the ions' polarisation beyond it. The motion and its forces are only those within the cell. By the forces that set off that motion, the phonons' mean energy is 25 meV, and so the Huang–Rhys factor is 18. That makes the band 0.25 eV wide at half its height in the cold, and 0.37 eV at 300 K. The two states' parabolas cross 1.4 eV up, which is the classical barrier to capture without light. Any error in DD-RSH-CAM's gap passes into these energies. Stiff modes rule the phonons' mean energy, so the Huang–Rhys factor is a lower bound. This hybrid's light, as it's calculated here, wasn't checked against measurement.", "Spin–orbit coupling is left out, and could move a level in the 6p shell of Bi by half an eV or more, though hardly one in its 6s shell. At a charge of +5 the correction for the cell's size is 4.0 eV. It takes the charge as a point, and hasn't been tested here at so high a charge, so what rests on that state is less sure than usual."]}, "run_times": ["HSE06 single point, with a search for lower states, in our DFT code, 2 runs (48 atoms): 111 to 959 s each on 8 vCPUs (AMD EPYC, Intel Xeon).", "HSE06 relaxation, with a search for lower states, in our DFT code, 10 runs (48 atoms): 55 to 365 s each on 8 vCPUs (AMD EPYC, Intel Xeon).", "HSE06 band edges of the host in our DFT code (8 atoms): 5 s on 16 vCPUs (AMD EPYC).", "HSE06 relaxation of the host's own cell in our DFT code (8 atoms): 12 s on 8 vCPUs (AMD EPYC).", "HSE06 band edges of the host in our DFT code (8 atoms): 9 s on 8 vCPUs (AMD EPYC).", "DD-RSH-CAM single point, with a search for lower states, in our DFT code, 2 runs (48 atoms): 128 to 1,440 s each on 8 vCPUs (AMD EPYC, Intel Xeon).", "DD-RSH-CAM relaxation, with a search for lower states, in our DFT code, 10 runs (48 atoms): 63 to 740 s each on 8 vCPUs (AMD EPYC, Intel Xeon).", "DD-RSH-CAM band edges of the host in our DFT code (8 atoms): 8 s on 16 vCPUs (AMD EPYC).", "DD-RSH-CAM relaxation of the host's own cell in our DFT code (8 atoms): 11 s on 8 vCPUs (AMD EPYC).", "DD-RSH-CAM band edges of the host in our DFT code (8 atoms): 12 s on 8 vCPUs (AMD EPYC).", "HSE06 single point of a reference in our DFT code, 2 runs (2 to 32 atoms): 16 to 44 s each on 8 vCPUs (AMD EPYC).", "r²SCAN single point, with a search for lower states, in our DFT code, 6 runs (48 atoms): 29 to 117 s each on 8 vCPUs (AMD EPYC, Intel Xeon).", "r²SCAN single point of a reference in our DFT code, 2 runs (2 to 32 atoms): 7 to 16 s each on 8 vCPUs (AMD EPYC, Intel Xeon).", "G₀W₀ of the host in our DFT code (8 atoms): 8 s on 16 vCPUs (AMD EPYC).", "G₀W₀ of a doped supercell in our DFT code, 3 runs (48 atoms): 40 to 141 s each on 16 vCPUs (AMD EPYC, Intel Xeon)."]}